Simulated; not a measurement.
{"formula": "ScCoSn2", "space_group": "Cmcm", "property": "orbital make-up of the electronic states", "method": {"name": "r²SCAN, with Löwdin's projections of the states", "program": "our DFT code", "known_error": "In our tests on 61 crystals, our DFT code and VASP agreed within 0.05 eV on a centre and 1 point on a share nine times in ten, but another choice of orbitals often changes a share by 10 to 60% of itself, and typically moves a centre by 0.1 eV, or by 0.3 for an early metal's d and 0.7 for a metal's p."}, "notes": ["Our DFT code projects the states on free atoms' orbitals, made orthogonal by Löwdin's method, and our own script averages over energy, so counts and shares are approximate.", "A shell's centre is the mean energy of the middle 80% of its filled states, over all its element's atoms, and its marks are the means around their 10% and 90% points. Its count includes its share of the bonds, so a formally empty shell has one too.", "Energies are from the Fermi level, and states are counted down to −12 eV, or −17 for Sc 3d, Sn 5s and Sn 5p. A shell may have gaps between its marks, so its centre is a mean and needn't be a level. Weight in a distant band can pull a mark far out, and the centre too.", "Densities of states are of both spins, and are converged to about 5%, except beside narrow peaks and in dips. Those at the Fermi level are averaged over about 0.1 eV, so beside a steep edge they take in its tail.", "The rest of the states lies in shells that aren't named, such as most elements' outer s, or in no orbital, as between the atoms. Most metals' empty p shells aren't projected on, so their neighbours' counts and shares take in part of that weight.", "The d shell of Sc is wide enough to take in part of the neighbours' states, so its weight in the filled states and at the Fermi level can be too high.", "These states are calculated without spin–orbit coupling, which would split Sn 5p.", "The remaining notes are on the crystal's structure and ground state.", "r²SCAN puts the magnetic metals Cr, Fe and Co too low in energy beside many of their compounds, so one that has been made can seem unstable, most of all where that element is among its competing phases. r²SCAN puts grey tin, the reference for Sn, about 0.1 eV per atom too far below white tin, the metal (against the real difference in Mehl et al., arXiv:2010.07168). So a metal's formation energy can be about 0.1 eV too high for each Sn atom, as our fit to measured intermetallics also finds, with a wide scatter. That changes its energy above the hull only where elemental Sn is a competing phase."], "caution": "The crystal's structure or ground state is in some doubt; see the notes after the results.", "structure": {"cell": {"a": 4.136, "b": 10.395, "c": 7.069}, "sites": [["Sc", "4c", 0, 0.0664, 0.25], ["Co", "4c", 0, 0.7968, 0.25], ["Sn", "8f", 0, 0.3593, 0.0414]], "relaxed_in": "r²SCAN", "starting_structure": "a calculated one from the Alexandria database"}, "values": {"filled_shells": {"Sc 3d": {"electrons_per_atom": 1.9, "centre_eV": -2.11, "lower_mark_eV": -6.1, "upper_mark_eV": -0.4}, "Co 3d": {"electrons_per_atom": 8.1, "centre_eV": -1.66, "lower_mark_eV": -3.1, "upper_mark_eV": -0.7}, "Sn 5s": {"electrons_per_atom": 1.4, "centre_eV": -8.14, "lower_mark_eV": -10.7, "upper_mark_eV": -3.4}, "Sn 5p": {"electrons_per_atom": 2.9, "centre_eV": -3.79, "lower_mark_eV": -7.9, "upper_mark_eV": -1.2}}, "states_at_the_fermi_level_per_eV_per_atom": 0.39, "mean_states_per_eV_per_atom_in_ranges_from_the_fermi_level": {"−1.5 to 0 eV": 0.88, "−0.3 to 0 eV": 0.4, "0 to 0.3 eV": 0.39, "0 to 1.5 eV": 0.71}, "shares_at_the_fermi_level_percent": {"Sc 3d": 36, "Co 3d": 34, "Sn 5p": 20, "Sn 5s": 4, "the rest": 6}, "states_at_the_fermi_level_per_eV_per_atom_of_its_element": {"Sc 3d": 0.57, "Co 3d": 0.54, "Sn 5s": 0.031, "Sn 5p": 0.16}}, "ground_state": {"method": "r²SCAN", "program": "our DFT code", "energy_above_hull_meV_per_atom": 65, "magnetic_order": "ferromagnetic", "kind_of_order_is_decided_in_this_method": false}, "notes_on_the_results": {"notes": ["Within 1.5 eV of the Fermi level the density of states, per eV and atom and averaged over about 0.1 eV, is highest (1.67) at −1.35 eV. It stays above half of that from −2.43 to −0.73 eV, which reaches beyond those 1.5 eV. Within 1.5 eV of the Fermi level it is lowest (0.39) at +0.15 eV.", "The remaining notes are on the crystal's structure and ground state.", "The magnetic order is undecided, since the lowest states are too close to rank with confidence. DFT often gives a metal weak moments that the real one lacks, so this one's may not be real."]}, "run_times": {"this_property": ["Our DFT code, r²SCAN single point with density of states (8 atoms, 405 k-points, 2,890-point k-mesh for the density of states, spin-polarised): 73 s on 16 vCPUs (AMD EPYC)."]}}